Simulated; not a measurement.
{"formula": "BaCuSi2P3", "space_group": "P2_1/m", "property": "point defect", "of": {"defect": "Cu vacancy"}, "method": {"name": "r²SCAN supercell at one k-point, searched from several starting structures in PBEsol, corrected for its size, and set against HSE06's band edges", "program": "VASP 6.6.1, with our DFT code for the band edges and the permittivity, and pydefect 0.10.1 for the correction", "known_error": "This sort of defect wasn't checked systematically, but donors' levels deeper than 0.1 eV were 0.4 eV from measured ones on average, and anion vacancies' 0.6 eV; formation energies were 0.5 eV off for Schottky and Frenkel pairs, nearly all in halides, and a like calculation of neutral oxygen vacancies was 0.8 eV off."}, "notes": ["Charges from +3 to −1 were calculated, in a supercell of 56 atoms whose images lie 9.5 Å apart. There, at one mean-value k-point, away from Γ, VASP relaxed ten defect structures with PBEsol, and then, with r²SCAN, the best at each charge that the defect held. A relaxation stops, often at its first step in the second functional, once it is predicted to gain under 4 meV more in the first or 8 meV in the second, and that gain is counted. One that runs out of steps may have up to 50 meV left. The size correction (after Kumagai and Oba) uses a static permittivity of 13.0 to 17.2 by axis."], "values": {"host_band_gap_eV": 1.14, "stable_charges": [0, -1], "transition_levels": [{"charges": "0/-1", "above_valence_band_eV": 0.03, "below_conduction_band_eV": 1.1, "kind": "shallow acceptor"}], "formation_energy_with_fermi_level_at_valence_band_top_eV": {"0": 0.98, "-1": 1.01}, "formation_energy_with_fermi_level_in_mid_gap_eV": 0.44, "growth_for_these_energies": {"favours_the_defect": "most", "chemical_potentials_from_elements_at_0_K_eV": {"Cu": -0.1}, "in_equilibrium_with": ["the phases into which the crystal would decompose, in its place", "solid Cu₄Si from our own calculations", "solid BaSiP₂ from Alexandria", "solid BaSi₂P₂ (structure by analogy)"]}}, "structure": {"cell": {"a": 4.56, "b": 10.198, "c": 6.97, "beta": 109.24}, "sites": [["Ba", "2e", 0.2207, 0.25, 0.0088], ["Cu", "2e", 0.4138, 0.25, 0.5973], ["Si", "4f", 0.231, 0.559, 0.5274], ["P", "2e", 0.9147, 0.25, 0.3685], ["P", "4f", 0.3785, 0.5539, 0.2467]], "relaxed_in": "r²SCAN", "starting_structure": "a calculated one from the Open Quantum Materials Database"}, "ground_state": {"method": "r²SCAN", "program": "our DFT code", "energy_above_hull_meV_per_atom": 8, "magnetic_order": "none"}, "notes_on_the_results": {"notes": ["Aligned by the mean electrostatic potential, HSE06's valence-band top lies 0.28 eV below r²SCAN's, and its conduction-band bottom 0.07 eV above r²SCAN's, whose gap is 0.78 eV with the supercell's settings. Unless it is said below, a deep level stays put while those edges move, so its depth changes by that edge's shift.", "The level (0/−1) is shallow: no deeper state of its hole was found by a search that began in PBEsol, and a hydrogen-like model with a calculated band mass of 0.57 free-electron masses binds it by roughly 0.033 eV.", "At a charge of −1, its 3 nearest P (at first 2.32 Å away) move about 0.1 Å outwards.", "These energies put the crystal 8 meV per atom above its competing phases of other formulas, which is within the functional's error, so it is taken as level with them, which narrows the chemical potentials' range or fixes them.", "With the Fermi level less than 0.13 eV below the conduction-band bottom its energy is below zero, so it would form until it had pushed the Fermi level back.", "The remaining notes are on the crystal's structure and ground state.", "At its size, the gap in r²SCAN is typically 20 to 40% too narrow, by our tests, and can be under half the real one."]}, "run_times": {"this_property": ["Our DFT code, r²SCAN single point (14 atoms, 40 k-points): 11 s on 4 vCPUs (AMD EPYC).", "Our DFT code, HSE06 single point with band energies (14 atoms, 48 k-points, bands at 2 k-points): 2.7 min on 16 vCPUs (AMD EPYC).", "Our DFT code, r²SCAN single point with band energies (14 atoms, 81 k-points, bands at 4 k-points): 10 s on 4 vCPUs (AMD EPYC).", "Our DFT code, r²SCAN DFPT Γ-point phonons, permittivity and Born charges with their ground state (14 atoms, 90 k-points, further k-points of its own for the field's response): 2.5 min on 16 vCPUs (AMD EPYC).", "pydefect, finite-size charge corrections, 10 runs: 2 to 4 s each on 4 vCPUs, summing to 26 s.", "Its runs, timed or not, include those on the perfect crystal, and any on an element, but not those behind its hull of competing phases."]}}